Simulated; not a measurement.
{"formula": "AuSbO4", "space_group": "Cmmm", "property": "Mössbauer parameters", "of": {"nucleus": "197Au"}, "method": {"name": "r²SCAN+rVV10", "program": "dft", "known_error": "Those of linear gold(I) were 11 to 38% too small, and those of square-planar gold(III) up to 1.9 mm/s off, most of all where the measured one is near zero."}, "notes": ["Spin–orbit coupling is left out, which can move the gradients at and beside Au and Sb. In our tests it moved some heavy elements' by next to nothing, and Bi's in Bi₂Se₃ by over half.", "The remaining notes are on the crystal's structure and ground state.", "In our tests on compounds of Rh, Ir, Pd, Pt or Au with oxygen or a halogen, the gap in r²SCAN+rVV10 was typically 30 to 50% narrower than HSE06's, which may itself be too wide."], "structure": {"cell": {"a": 6.634, "b": 8.205, "c": 3.031}, "sites": [["Au", "2a", 0, 0, 0], ["Sb", "2c", 0.5, 0, 0.5], ["O", "4h", 0.1934, 0, 0.5], ["O", "4i", 0, 0.3442, 0]], "relaxed_in": "r²SCAN+rVV10", "starting_structure": "a calculated one from the Alexandria database"}, "values": {"sites": {"Au": {"isomer_shift_mm_per_s": null, "quadrupole_splitting_mm_per_s": -3.08, "Vzz_1e21_V_per_m2": -27.4, "asymmetry": 0.61, "Vzz_axis": "along b"}}}, "ground_state": {"method": "r²SCAN+rVV10", "program": "dft", "energy_above_hull_meV_per_atom": 65, "magnetic_order": "none"}, "notes_on_the_results": {"notes": ["The parameters are for atoms at rest. Velocities are for the γ ray of 77.3 keV. The splitting has the sign of eQVzz, for the ground level's tabulated quadrupole moment Q of +547 mb (Stone, IAEA, INDC(NDS)-0833, 2021).", "At Au the isomer shift comes out as +0.08 mm/s.", "By Löwdin's projections in the DFT code, Au's d orbitals hold 8.94 electrons, and dxy + dx²−y² − (dxz + dyz)/2 − dz² is −0.84, with z along the axis of Vzz. These counts move charge from anions to cations, so they compare only between sites with like neighbours, and to about 0.03 electron. A positive imbalance makes Vzz more positive, but uneven p orbitals, which aren't counted, often outweigh it.", "The isomer shift is against a source in Pt, from the density at the nucleus by a straight line that is fitted to the measured shifts of 12 sites. It misses those by nearly a fifth of their range, so the shift isn't given as a value."]}, "run_times": {"this_property": ["r²SCAN+rVV10 single point with electric field gradients (6 atoms, 432 k-points): 10 s on 4 vCPUs (Intel Xeon).", "r²SCAN+rVV10 single point (6 atoms, 432 k-points): 9 s on 4 vCPUs (AMD EPYC).", "Together these used 76 vCPU-seconds."]}}